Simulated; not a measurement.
{"formula": "FeSbF4", "space_group": "C2/m", "property": "lattice thermal conductivity", "of": {"temperature_K": 300}, "method": {"name": "harmonic phonons by finite displacements in r²SCAN+U", "program": "Our DFT code for the forces and phonopy 4.13 for the interpolation, with our own scripts for the force constants and sums", "known_error": "In our tests of r²SCAN, 11 of 136 crystals with a measured structure had an imaginary mode, and in 7 crystals whose lowest mode was at 20i to 73i cm⁻¹, VASP's lay within 9 cm⁻¹ of it."}, "notes": ["Wavevectors q are in the reciprocal axes of the conventional cell.", "The values leave out spin–orbit coupling.", "The remaining notes are on the crystal's structure and ground state.", "In our tests on five chlorides and bromides, the gap in r²SCAN with a U was up to 1.5 eV too narrow. We have tested no fluoride, whose gap may be several eV too narrow.", "r²SCAN+U can choose the wrong magnetic order, or give one to a crystal that really has none."], "caution": "Some of these results are doubtful; see the notes after them.", "values": {"conductivity_W_per_m_K": null}, "structure": {"cell": {"a": 14.043, "b": 4.568, "c": 7.25, "beta": 118.93}, "sites": [["Fe", "4i", 0.1068, 0, 0.2314], ["Sb", "4i", 0.2135, 0, 0.84], ["F", "4i", 0.0529, 0, 0.8972], ["F", "4i", 0.1141, 0, 0.5207], ["F", "4i", 0.2573, 0, 0.3095], ["F", "4i", 0.353, 0, 0.8096]], "relaxed_in": "r²SCAN+U (U = 2.5 eV on Fe)", "starting_structure": "a calculated one from the Alexandria database"}, "ground_state": {"method": "r²SCAN+U", "program": "our DFT code", "energy_above_hull_meV_per_atom": 281, "magnetic_order": "antiferromagnetic"}, "notes_on_the_results": {"notes": ["No conductivity was calculated, since the Boltzmann equation needs every phonon to be real.", "With so small a gap the electrons are smeared by 0.15 eV, as a metal's are, which can put some of them across it.", "There are imaginary modes at 6 of the 6 wavevectors that were calculated. The lowest calculated mode is 89i cm⁻¹ at q = (0, 0, 1/2). It has 76% of its kinetic energy on F and 22% on Fe, and moves the atoms mostly along b. F moves furthest. So the crystal would distort at 0 K, unless zero-point motion prevents it. Heat can make such a structure stable, which harmonic phonons can't show.", "The remaining notes are on the crystal's structure and ground state.", "The crystal's relaxation moved far from the starting structure."]}, "run_times": {"this_property": ["Our DFT code, r²SCAN+U single point, 97 runs (spin-polarised): from 22 s (12 atoms, 360 k-points) to 5.8 min (24 atoms, 180 k-points) on 16 vCPUs, summing to 4.5 h.", "phonopy, phonon spectrum and thermal properties from given force constants (12 atoms): 3 s on 4 vCPUs (Intel Xeon).", "phonopy, phonon density of states from given force constants (12 atoms): 2 s on 4 vCPUs (Intel Xeon).", "Together these used 71 vCPU-hours."]}}